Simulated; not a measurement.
{"series": "MoCl* + H* → Mo* + HCl*, on the clean faces of conductors", "what_changes": "the face", "about": "These values are gathered from the members' own records, and the series may have further members that aren't given here. A pair of members is compared in the methods that have both. The methods disagree on it if two put it in opposite orders, each by more than any stated margin, and it's otherwise too close to tell if one is within that margin. Signs are counted likewise. A percentage is null where the mean size is within the margin. Agreement between methods doesn't show that they're right.", "quantities": [{"quantity": "the reaction's energy, in eV", "methods_and_checks": ["Plane-wave PAW DFT. rev-vdW-DF2 made the structures and vibrations, from starts that learned potentials proposed, and r²SCAN+rVV10, optB88-vdW and RPBE are single points on those structures. optB88-vdW is close kin to rev-vdW-DF2, so their agreement shows little, and RPBE has no dispersion, so it binds large fragments too weakly. A star marks what is adsorbed. Each fragment is alone in its cell on a clean face, where a film that grows is crowded and rough. Energies are electronic, with no zero-point energy unless they say so. Against 9 binding energies of H, O and small molecules on Ru, Rh and Ir, derived from measurements, the mean absolute error was 0.33 eV (29% of the mean size) in rev-vdW-DF2, 0.49 (43%) in r²SCAN+rVV10, 0.33 (29%) in optB88-vdW and 0.29 (25%) in RPBE. In rev-vdW-DF2, all of them were too strong. RPBE's error is mostly that of NH₃ and two alkanes, which it binds too weakly or not at all. In rev-vdW-DF2, 7 differences between them of over 0.2 eV (0.61 on average) were 25% off, and 100% had the right sign. So rev-vdW-DF2 missed our pass mark (0.2 eV and 25%, with differences under 50% off and 85% right in sign). Trends between faces are barely tested. No measured case had a halogen, a precursor or a large ligand, or was on Mo or a compound. In all 26 whole reactions that were checked against tabulated enthalpies (of metal halides, carbonyls and RuO₄), all four methods put the way from the gaseous precursor to the film too far uphill, by a mean 1.6 to 1.9 eV a molecule (47% to 57% of the mean size). Their spread doesn't show this error, and how it's shared among the steps is unknown."], "members": [{"member": "Mo(110)", "rev-vdW-DF2": 2.19, "r²SCAN+rVV10": 2.36, "optB88-vdW": 2.19, "RPBE": 2.08}, {"member": "Mo(321)", "rev-vdW-DF2": 2.7, "r²SCAN+rVV10": 2.95, "optB88-vdW": 2.72, "RPBE": 2.66}, {"member": "Mo₃Si(110)", "rev-vdW-DF2": 1.78, "r²SCAN+rVV10": 1.9, "optB88-vdW": 1.77, "RPBE": 1.79}, {"member": "Mo₅Si₃(110)", "rev-vdW-DF2": 2.5, "r²SCAN+rVV10": 2.68, "optB88-vdW": 2.52, "RPBE": 2.39}, {"member": "hexagonal MoSi₂(10-11)", "rev-vdW-DF2": 2.26, "r²SCAN+rVV10": 2.7, "optB88-vdW": 2.23, "RPBE": 2.18}, {"member": "tetragonal MoSi₂(110)", "rev-vdW-DF2": 1.85, "r²SCAN+rVV10": 1.97, "optB88-vdW": 1.91, "RPBE": 1.99}, {"member": "tetragonal MoSi₂(112)", "rev-vdW-DF2": 2.38, "r²SCAN+rVV10": 2.57, "optB88-vdW": 2.42, "RPBE": 2.35}, {"member": "β-Mo₂N(001)", "rev-vdW-DF2": 2.43, "r²SCAN+rVV10": 2.64, "optB88-vdW": 2.38, "RPBE": 2.55}], "agreement": {"margin": 0.05, "all methods but RPBE": {"on_each_member's_sign": {"agree": 8, "disagree": 0}, "on_each_pair's_order": {"agree": 22, "disagree": 2, "too_close_to_tell": 4}}, "all methods": {"on_each_member's_sign": {"agree": 8, "disagree": 0}, "on_each_pair's_order": {"agree": 21, "disagree": 3, "too_close_to_tell": 4}}, "r²SCAN+rVV10 against rev-vdW-DF2": {"on_each_member's_sign": {"agree": 8, "disagree": 0}, "on_each_pair's_order": {"agree": 23, "disagree": 2, "too_close_to_tell": 3}, "mean_difference": 0.21, "mean_absolute_difference_as_percent_of_the_mean_size": 9.3, "mean_absolute_difference_in_changes_between_members_as_percent_of_their_mean_size": 28.7}, "optB88-vdW against rev-vdW-DF2": {"on_each_member's_sign": {"agree": 8, "disagree": 0}, "on_each_pair's_order": {"agree": 26, "disagree": 0, "too_close_to_tell": 2}, "mean_difference": 0.00625, "mean_absolute_difference_as_percent_of_the_mean_size": 1.3, "mean_absolute_difference_in_changes_between_members_as_percent_of_their_mean_size": 11.7}, "RPBE against rev-vdW-DF2": {"on_each_member's_sign": {"agree": 8, "disagree": 0}, "on_each_pair's_order": {"agree": 25, "disagree": 1, "too_close_to_tell": 2}, "mean_difference": -0.0125, "mean_absolute_difference_as_percent_of_the_mean_size": 3.5, "mean_absolute_difference_in_changes_between_members_as_percent_of_their_mean_size": 30.2}}}, {"quantity": "the barrier, as the rise from the reactants to the highest of them, the top and the products, in eV", "methods_and_checks": ["Plane-wave PAW DFT. rev-vdW-DF2 made the structures and vibrations, from starts that learned potentials proposed, and r²SCAN+rVV10, optB88-vdW and RPBE are single points on those structures. optB88-vdW is close kin to rev-vdW-DF2, so their agreement shows little, and RPBE has no dispersion, so it binds large fragments too weakly. A star marks what is adsorbed. Each fragment is alone in its cell on a clean face, where a film that grows is crowded and rough. Energies are electronic, with no zero-point energy unless they say so. Against 15 barriers of small molecules on Ru, Rh, Ir and NiAl, derived from measurements (three are those of functionals that match molecular beams, one of them RPBE), the mean absolute error was 0.41 eV (46% of the mean size) in rev-vdW-DF2, 0.50 (55%) in r²SCAN+rVV10, 0.35 (39%) in optB88-vdW and 0.16 (18%) in RPBE. On average rev-vdW-DF2 put the 7 from the gas 0.56 eV (77%) too low, the 5 splittings on the surface 0.29 eV (31%) too low and the 3 recombinations 0.28 eV (22%) too high. In rev-vdW-DF2, 29 differences between them of over 0.2 eV (0.87 on average) were 58% off, and 86% had the right sign. So rev-vdW-DF2 missed our pass mark (0.2 eV and 25%, with differences under 50% off and 85% right in sign). RPBE met it. Trends between faces are barely tested. No measured case had a halogen, a precursor or a large ligand, or was on Mo or a silicide. In all 26 whole reactions that were checked against tabulated enthalpies (of metal halides, carbonyls and RuO₄), all four methods put the way from the gaseous precursor to the film too far uphill, by a mean 1.6 to 1.9 eV a molecule (47% to 57% of the mean size). Their spread doesn't show this error, and how it's shared among the steps is unknown."]}]}